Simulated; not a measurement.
{"formula": "C17H12BrClN2O", "space_group": "P-1", "property": "relaxed structure and formation energy", "method": {"name": "r²SCAN+rVV10", "program": "dft", "known_error": "On molecular and organic crystals with hydrogen in our tests, none with a Hubbard U, it put 14 formation energies 0.1 eV per atom below their measured enthalpies, and made volumes 5% too small, on average. Its competing phases and elements may have used any of our builds. Put on one zero, their energies agreed within 0.13 meV per atom in nine of ten, but about one magnetic run in fifty ended in another state."}, "notes": ["The hull is built from a list of measured and predicted phases of these elements, in the same method. Most of those were relaxed by a learned potential and then loosely by DFT, which in a few left the potential's cell as it was.", "The formation energy leaves out zero-point energy, which matters with so much hydrogen.", "The cohesive energy is relative to free atoms, and not to free molecules.", "An organic compound can lie far above the hull and still keep, since its bonds change only over high barriers.", "The groups are judged by their atoms' distances, and leave out bonds to metals.", "A label such as C1 counts that element's sites, in the structure's order.", "The formation energy is relative to graphite, H₂ molecules, O₂ molecules, N₂ molecules, solid Br₂ and Cl₂ molecules.", "Our list of phases has no other structure of this formula, so none was compared.", "In a crystal of molecules, the gap in r²SCAN+rVV10 was typically 35 to 45% narrower than by G₀W₀ in our tests."], "structure": {"cell": {"a": 6.554, "b": 9.96, "c": 11.943, "alpha": 108.66, "beta": 95.96, "gamma": 94.81}, "sites": [["C", "2i", -0.0052, 0.1999, 0.1147], ["C", "2i", 0.0074, 0.8885, 0.2635], ["C", "2i", 0.0278, 0.8913, 0.5813], ["C", "2i", 0.091, 0.2459, 0.8345], ["C", "2i", 0.1151, 0.0129, 0.6751], ["C", "2i", 0.1138, 0.177, 0.0222], ["C", "2i", 0.1524, 0.7151, 0.9094], ["C", "2i", 0.1851, 0.1309, 0.4501], ["C", "2i", 0.2217, 0.9151, 0.2949], ["C", "2i", 0.2889, 0.0965, 1.0039], ["C", "2i", 0.3114, 0.0364, 0.3881], ["C", "2i", 0.3169, 0.6575, 0.8424], ["C", "2i", 0.3607, 0.6943, 0.7433], ["C", "2i", 0.3671, 0.4541, 0.2826], ["C", "2i", 0.4062, 0.4927, 0.1842], ["C", "2i", 0.4345, 0.563, 0.8767], ["C", "2i", 0.5173, 0.6379, 0.6799], ["H", "2i", 0.0172, 0.1612, 0.1893], ["H", "2i", 0.0375, 0.3403, 0.8194], ["H", "2i", 0.1231, 0.8164, 0.5312], ["H", "2i", 0.2586, 0.2543, 0.8399], ["H", "2i", 0.281, 0.0327, 0.7015], ["H", "2i", 0.2713, 0.7671, 0.7147], ["H", "2i", 0.3193, 0.8404, 0.2464], ["H", "2i", 0.3143, 0.564, 0.1548], ["H", "2i", 0.3285, 0.0473, 0.0727], ["H", "2i", 0.3976, 0.5334, 0.9525], ["H", "2i", 0.4773, 0.0568, 0.4147], ["H", "2i", 0.4524, 0.336, 0.3985], ["O", "2i", 0.3886, 0.0819, 0.9207], ["N", "2i", 0.0359, 0.2484, 0.9502], ["N", "2i", 0.1249, 0.6873, 0.0106], ["Br", "2i", 0.1504, 0.5292, 0.3683], ["Cl", "2i", 0.2969, 0.2776, 0.5713]], "relaxed_in": "r²SCAN+rVV10", "before_relaxation": {"source": "a measured one from the Crystallography Open Database", "space_group": "P-1", "cell": {"a": 6.759, "b": 10.061, "c": 12.263, "alpha": 109.08, "beta": 94.52, "gamma": 93.1}, "sites": [["C", "2i", 0.0024, 0.2063, 0.1103], ["C", "2i", 0.0106, 0.8908, 0.2619], ["C", "2i", 0.0194, 0.8921, 0.5834], ["C", "2i", 0.0855, 0.2407, 0.832], ["C", "2i", 0.104, 0.0094, 0.6726], ["C", "2i", 0.1159, 0.1794, 0.0184], ["C", "2i", 0.1443, 0.711, 0.9116], ["C", "2i", 0.1828, 0.1255, 0.4398], ["C", "2i", 0.2135, 0.913, 0.2855], ["C", "2i", 0.2909, 0.0993, 0.9987], ["C", "2i", 0.2995, 0.0311, 0.3743], ["C", "2i", 0.3084, 0.6521, 0.844], ["C", "2i", 0.3436, 0.6785, 0.7429], ["C", "2i", 0.3789, 0.4589, 0.2803], ["C", "2i", 0.4094, 0.4895, 0.1818], ["C", "2i", 0.4331, 0.5666, 0.8791], ["C", "2i", 0.4981, 0.6229, 0.6807], ["H", "2i", 0.02, 0.1757, 0.174], ["H", "2i", 0.0413, 0.3234, 0.8163], ["H", "2i", 0.0987, 0.8262, 0.5399], ["H", "2i", 0.2289, 0.2431, 0.8307], ["H", "2i", 0.2418, 0.0217, 0.689], ["H", "2i", 0.2611, 0.7351, 0.7165], ["H", "2i", 0.294, 0.8483, 0.2415], ["H", "2i", 0.3265, 0.5465, 0.1562], ["H", "2i", 0.3334, 0.0601, 0.0546], ["H", "2i", 0.411, 0.5459, 0.9459], ["H", "2i", 0.4374, 0.0459, 0.3893], ["H", "2i", 0.4814, 0.3592, 0.3875], ["O", "2i", 0.3851, 0.0797, 0.9164], ["N", "2i", 0.0358, 0.2455, 0.9471], ["N", "2i", 0.1237, 0.6883, 0.0122], ["Br", "2i", 0.1626, 0.5324, 0.3646], ["Cl", "2i", 0.2919, 0.2691, 0.5559]]}}, "values": {"formation_energy_eV_per_atom": -0.025, "energy_above_hull_meV_per_atom": 318, "cohesive_energy_eV_per_atom": 5.15, "band_gap_eV": 2.7, "gap_is_direct": false, "least_direct_gap_eV": 2.73, "density_g_per_cm3": 1.71, "volume_Å3_per_atom": 10.72, "magnetic_order": "none", "covalent_groups_of_non_metals_per_formula_unit": {"C17H12BrClN2O": 1}, "dimensions_of_bonding": 0, "is_polar": false, "nearest_neighbours_Å": {"C–H": 1.08, "C–O": 1.22, "N–N": 1.33, "C–N": 1.35, "C–C": 1.39, "C–Cl": 1.74, "C–Br": 1.9}, "neighbours": {"C1, C3, C5, C9, C11, C13, C15, C16 and C17": "1 H at 1.08 to 1.09 Å and 2 C at 1.39 to 1.40 Å (C–C–C 105 to 122°)", "C2 and C12": "3 C at 1.39 to 1.51 Å", "C4": "2 H at 1.09 Å (109° apart), 1 N at 1.46 Å and 1 C at 1.51 Å (N–C–C 112°)", "C6 and C7": "1 N at 1.35 to 1.37 Å and 2 C at 1.39 to 1.46 Å", "C8": "2 C at 1.39 Å (121° apart) and 1 Cl at 1.74 Å", "C10": "1 H at 1.10 Å, 1 O at 1.22 Å and 1 C at 1.45 Å (O–C–C 125°)", "C14": "2 C at 1.39 Å (122° apart) and 1 Br at 1.90 Å", "H1, H2, H3, H4, H5, H6, H7, H8, H9, H10, H11 and H12": "1 C at 1.08 to 1.10 Å", "O": "1 C at 1.22 Å", "N1": "1 N at 1.33 Å and 2 C at 1.37 and 1.46 Å", "N2": "1 N at 1.33 Å and 1 C at 1.35 Å (N–N–C 106°)", "Br": "1 C at 1.90 Å", "Cl": "1 C at 1.74 Å"}, "lowest_mixture_of_other_formulas": [{"formula": "C", "share_of_atoms": 0.485}, {"formula": "NH4Br", "space_group": "P-43m", "share_of_atoms": 0.176, "formation_energy_eV_per_atom": -0.6, "structure_is_from": "the Materials Project"}, {"formula": "NH4Cl", "space_group": "P-43m", "share_of_atoms": 0.176, "formation_energy_eV_per_atom": -0.706, "structure_is_from": "the Materials Project"}, {"formula": "H2O", "space_group": "R-3", "share_of_atoms": 0.088, "formation_energy_eV_per_atom": -1.067, "structure_is_from": "the Materials Project"}, {"formula": "CH4", "space_group": "I-43m", "share_of_atoms": 0.073, "formation_energy_eV_per_atom": -0.258, "structure_is_from": "the Materials Project"}], "energy_above_that_mixture_meV_per_atom": 318}, "measured": ["Measured at an unlisted temperature: a = 6.759 Å, b = 10.061 Å, c = 12.263 Å, α = 109.08°, β = 94.52° and γ = 93.10° (Li et al., Acta Crystallographica E, 2012; COD 2235354). The relaxed volume is 6.9% smaller. In the measured cell, the relaxed fractional coordinates put every atom but H within 0.20 Å of its measured place, and every H within 0.38 Å. A measured place of H is often rough, above all where it was found with X-rays, which hardly see H and put it too near the atom that it is bonded to."], "notes_on_the_results": {"notes": ["DFT reaches this structure both by itself and after a learned potential has taken the relaxation's first steps. No distortion of lower symmetry was looked for, except any that an order of spins or orbitals brings, so the crystal may be unstable against one.", "Its volume ends 7% smaller than in the measured structure from which it began. The calculation leaves out thermal and zero-point expansion.", "The strongest bonds, judged by their lengths, form separate C₁₇H₁₂ON₂BrCl groups, and the shortest contact between those is H–H at 1.96 Å. Between atoms other than H it is C–O at 3.11 Å.", "No moments survive from a start with parallel spins.", "The band gap is indirect, from Γ to the zone-boundary point k = (0, 0.5, 0). The least direct gap lies at the zone-boundary point k = (0, 0.5, −0.5). Here k is in the reciprocal axes of the conventional cell."]}, "run_times": {"relaxation_and_ground_state": ["The learned potential PET-MAD, first guess at the structure, which DFT may not use (68 atoms): 48 s on 4 vCPUs (Intel Xeon).", "r²SCAN+rVV10 single point, 2 runs (68 atoms, spin-polarised): 11 s (18 k-points) and 34 s (12 k-points) on 16 vCPUs.", "r²SCAN+rVV10 relaxation, 4 runs (68 atoms): from 15 s (16 k-points, 2 steps) to 1.8 min (60 k-points, 2 steps) on 16 vCPUs, summing to 3.3 min.", "r²SCAN+rVV10 single point with band energies, 2 runs (68 atoms, 16 k-points): 13 s (bands at 36 k-points) and 31 s (bands at 81 k-points) on 16 vCPUs (AMD EPYC).", "Together these used 79 vCPU-minutes."]}}